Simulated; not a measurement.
{"formula": "AgPO2F2", "space_group": "C2/c", "property": "relaxed structure and formation energy", "method": {"name": "r²SCAN", "program": "dft", "known_error": "On oxides and halides in our tests, it missed measured formation enthalpies by 0.07 eV per atom and volumes by 1% on average. Its competing phases and elements may have used any of our builds. Put on one zero, their energies agreed within 0.13 meV per atom in nine of ten, but about one magnetic run in fifty ended in another state."}, "notes": ["The hull is built from a list of measured and predicted phases of these elements, in the same method. Most of those were relaxed by a learned potential and then loosely by DFT, which in a few left the potential's cell as it was.", "In our tests the cohesive energies of 22 transition metals missed by 0.4 eV per atom on average, and a compound carries its elements' errors in proportion.", "A label such as Ag1 counts that element's sites, in the structure's order.", "The formation energy is relative to fcc Ag, black P (measured enthalpies usually start from red P or else from white P, which lies higher), O₂ molecules and F₂ molecules.", "Our list of phases has no other structure of this formula, so none was compared.", "r²SCAN puts Cu's and Ag's filled d levels too high, so such a compound's gap is typically 0.8 to 1.5 eV too narrow, and can close."], "structure": {"cell": {"a": 11.615, "b": 24.221, "c": 5.985, "beta": 116.49}, "sites": [["Ag", "8f", 0.0715, 0.0585, 0.0291], ["Ag", "8f", 0.1634, 0.1875, 0.8926], ["P", "4e", 0, 0.1882, 0.25], ["P", "4e", 0, 0.6851, 0.25], ["P", "8f", 0.241, 0.0686, 0.687], ["O", "8f", 0.0034, 0.1574, 0.0375], ["O", "8f", 0.123, 0.2838, 0.8693], ["O", "8f", 0.1351, 0.0383, 0.4774], ["O", "8f", 0.2202, 0.0899, 0.8991], ["F", "8f", 0.0065, 0.3565, 0.559], ["F", "8f", 0.1136, 0.2297, 0.355], ["F", "8f", 0.1367, 0.4673, 0.2137], ["F", "8f", 0.2163, 0.3831, 0.4291]], "relaxed_in": "r²SCAN", "before_relaxation": {"source": "a calculated one from the Materials Project", "space_group": "C2/c", "cell": {"a": 11.471, "b": 25.04, "c": 6.341, "beta": 115.01}, "sites": [["Ag", "8f", 0.0863, 0.0622, 0.0657], ["Ag", "8f", 0.1636, 0.1889, 0.8793], ["P", "4e", 0, 0.1885, 0.25], ["P", "4e", 0, 0.6863, 0.25], ["P", "8f", 0.2381, 0.0681, 0.7002], ["O", "8f", 0.0139, 0.1587, 0.0564], ["O", "8f", 0.1231, 0.2832, 0.8719], ["O", "8f", 0.1299, 0.038, 0.5101], ["O", "8f", 0.2194, 0.0926, 0.8996], ["F", "8f", 0.0152, 0.3548, 0.5764], ["F", "8f", 0.1143, 0.2295, 0.3615], ["F", "8f", 0.1404, 0.4687, 0.2058], ["F", "8f", 0.2136, 0.387, 0.4167]]}}, "values": {"formation_energy_eV_per_atom": -2.064, "energy_above_hull_meV_per_atom": 0, "cohesive_energy_eV_per_atom": 4.35, "band_gap_eV": 2.24, "gap_is_direct": false, "least_direct_gap_eV": 2.26, "density_g_per_cm3": 3.68, "volume_Å3_per_atom": 15.7, "magnetic_order": "none", "dimensions_of_bonding": 3, "is_polar": false, "nearest_neighbours_Å": {"P–O": 1.49, "P–F": 1.54, "Ag–O": 2.32}, "neighbours": {"Ag1": "5 O at 2.32 to 2.53 Å and 1 Ag at 3.00 Å [distorted AgO₅ square pyramid]", "Ag2": "5 O at 2.35 to 2.54 Å", "P1, P2 and P3": "2 O at 1.49 to 1.50 Å and 2 F at 1.54 to 1.55 Å", "O1 and O3": "1 P at 1.49 to 1.50 Å and 3 Ag at 2.43 to 2.54 Å", "O2 and O4": "1 P at 1.49 Å and 2 Ag at 2.32 to 2.45 Å", "F1, F2, F3 and F4": "1 P at 1.54 to 1.55 Å"}, "lowest_mixture_of_other_formulas": [{"formula": "Ag2P2O5F2", "space_group": "C2/c", "share_of_atoms": 0.733, "formation_energy_eV_per_atom": -1.896, "structure_is_by_analogy": true}, {"formula": "AgPF6", "space_group": "R-3", "share_of_atoms": 0.267, "formation_energy_eV_per_atom": -2.451, "structure_is_from": "Alexandria"}], "energy_above_that_mixture_meV_per_atom": -20}, "notes_on_the_results": {"notes": ["DFT reaches this structure both by itself and after a learned potential has taken the relaxation's first steps. No distortion of lower symmetry was looked for, except any that an order of spins or orbitals brings, so the crystal may be unstable against one.", "Through its 5 O, Ag1 shares edges with 3 Ag, and corners with 3 Ag (Ag–O–Ag 111°) and 5 P. Through its 5 O, Ag2 shares edges with 3 Ag, and corners with 1 Ag (Ag–O–Ag 111°) and 5 P. Through its 2 O and 2 F, P1 shares corners with 6 Ag. Through its 2 O and 2 F, P2 shares corners with 4 Ag. Through its 2 O and 2 F, P3 shares corners with 5 Ag.", "The relaxed crystal is itself among the listed phases, one from the Materials Project, and the Materials Project or the COD lists a sample in its space group.", "No moments survive from a start with parallel spins.", "The band gap is indirect, from the zone-boundary point k = (0.5, 0.5, −0.5) to Γ. The least direct gap lies at Γ. Here k is in the reciprocal axes of the conventional cell."]}, "run_times": {"relaxation_and_ground_state": ["The learned potential PET-MAD, first guess at the structure, which DFT may not use (48 atoms): 25 s on 4 vCPUs (Intel Xeon).", "r²SCAN single point, 3 runs (48 atoms): from 17 s (12 k-points, spin-polarised) to 29 s (63 k-points) on 16 vCPUs (AMD EPYC), summing to 73 s.", "r²SCAN relaxation, 3 runs (48 atoms): from 12 s (10 k-points, 2 steps) to 28 s (12 k-points, 7 steps) on 16 vCPUs (AMD EPYC), summing to 67 s.", "r²SCAN single point with band energies, 2 runs (48 atoms, 12 k-points): 16 s (bands at 13 k-points) and 38 s (bands at 51 k-points) on 16 vCPUs (AMD EPYC).", "Together these used 53 vCPU-minutes."]}}